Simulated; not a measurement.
{"formula": "Ta2FePdSn2", "space_group": "I-42d", "property": "Bader charges", "method": {"name": "r²SCAN, with Bader's analysis of the density", "program": "our DFT code", "known_error": "In our tests on over 100 crystals, our DFT code's and VASP's mean charges of an element differed by 0.01 e in the median, and by about 0.3 e at most, in perchlorates, where our DFT code's match a calculation with all the electrons."}, "notes": ["A Bader charge is not an oxidation state: in a salt it's usually smaller, and in an alloy it also counts how the atoms share the space.", "Our own script averages the atoms' charges, and gives any maximum of the density on a bond between two like atoms of a non-metal or metalloid to those atoms.", "The values leave out spin–orbit coupling.", "The remaining notes are on the crystal's structure and ground state.", "r²SCAN puts the magnetic metals Cr, Fe and Co too low in energy beside many of their compounds, so one that has been made can seem unstable, most of all where that element is among its competing phases.", "In an intermetallic compound, boride, carbide or silicide of a transition metal, the gap in r²SCAN can be too wide as well as too narrow."], "values": {"mean_charges_e": {"Ta": 1.2, "Fe": -0.92, "Pd": -1.44, "Sn": -0.02}, "mean_basin_volumes_Å3": {"Ta": 16.6, "Fe": 15.5, "Pd": 21.0, "Sn": 21.1}}, "structure": {"cell": {"a": 6.09, "c": 12.065}, "sites": [["Ta", "8d", 0.2307, 0.25, 0.125], ["Fe", "4a", 0, 0, 0], ["Pd", "4b", 0, 0, 0.5], ["Sn", "8d", 0.7572, 0.25, 0.125]], "relaxed_in": "r²SCAN", "starting_structure": "a calculated one from the Open Quantum Materials Database"}, "ground_state": {"method": "r²SCAN", "program": "our DFT code", "energy_above_hull_meV_per_atom": 71, "magnetic_order": "none"}, "run_times": {"this_property": ["Our DFT code, r²SCAN single point with Bader charges (12 atoms, 200 k-points): 66 s on 4 vCPUs (AMD EPYC)."]}}